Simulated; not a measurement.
{"formula": "La6PtP2S3", "space_group": "C2/m", "property": "magnetic ground state among collinear orders", "method": {"name": "r²SCAN+rVV10", "program": "dft", "known_error": "On metals with no moment on V to Ni or in an f shell in our tests, it told rightly whether a magnet has a net moment or is an antiferromagnet in 4 of 7, gave moments to 7 of 18 that have no magnetic order, and made weak magnets' moments several times too large. Its competing phases and elements may have used any of our builds. Put on one zero, their energies agreed within 0.13 meV per atom in nine of ten, but about one magnetic run in fifty ended in another state."}, "notes": ["The moments are spins alone, and a site's is that within a sphere whose radius is about 0.4 of its atom's shortest bond.", "A label such as La3 counts that element's sites, in the structure's order.", "The values with spin–orbit coupling rest on a further run, with no atom moved and the spins started along c. All the others leave it out.", "The polarisation is averaged over about 0.1 eV."], "caution": "Some of these results are doubtful; see the notes after them.", "values": {"magnetic_order": "ferromagnetic", "kind_of_order_is_decided_in_this_method": false, "net_moment_μB_per_formula_unit": 0.4, "magnetisation_T": 0.015, "site_moments_μB": {"La3": 0.03}, "spin_polarisation_at_fermi_level_percent": 5, "with_spin_orbit": {"net_spin_moment_μB_per_formula_unit": 0.0}, "without_it_on_the_same_k_points": {"net_spin_moment_μB_per_formula_unit": 0.33}}, "structure": {"cell": {"a": 18.403, "b": 4.186, "c": 8.48, "beta": 103.15}, "sites": [["La", "4i", 0.1679, 0, 0.0884], ["La", "4i", 0.1681, 0, 0.5807], ["La", "4i", 0.499, 0, 0.7513], ["Pt", "2a", 0, 0, 0], ["P", "4i", 0.3335, 0, 0.6659], ["S", "2c", 0, 0, 0.5], ["S", "4i", 0.3323, 0, 0.1663]], "relaxed_in": "r²SCAN+rVV10", "starting_structure": "a calculated one from the Alexandria database"}, "ground_state": {"method": "r²SCAN+rVV10", "program": "dft", "energy_above_hull_meV_per_atom": 51}, "notes_on_the_results": {"notes": ["The magnetic order is undecided, since a rougher run with opposed spins, which are slight within the atomic spheres, ended near or below parallel spins and wasn't followed up. The values are for the lowest of the other states. The pairs that S bridges at over 140° are La–S–La at 5.97 Å (180°). DFT often gives a metal weak moments that the real one lacks, so this one's may not be real.", "No state is clearly lower than this one, of those found from seven collinear starts. One rougher run, whose opposed spins are slight within the atomic spheres, ended 0.7 meV per magnetic atom below parallel spins, and isn't counted among the other states. The atoms that count as magnetic here are 2/3 of the La.", "Its states at the Fermi level have no value with spin–orbit coupling, since the ground state and the further runs with it and without it don't all have the same net moment, which may or may not be the coupling's doing.", "The moments vanish in a run with spin–orbit coupling, so the magnetic order that is given may exist only without it."]}}